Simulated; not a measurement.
{"material": "amorphous SiO₂/largely crystalline HfO₂ with an oxide layer of Sm, at 10.9×10¹⁴ cations/cm²", "family": "thinner and thicker dipole layers between amorphous silica and largely crystalline hafnia", "design": {"dopant": "Sm", "codopant": null, "share": 50, "cations": 12}, "added_cations_1e14_per_cm2": {"Sm": 10.88}, "method": "Learned potentials made this structure. NEP89 quenched the two films, and PET-MAD relaxed them, and then, with every mass set to 25 u, melted the middle of the stack at 5000 K, held it at 3200 K for 4.5 ps, cooled it to 1400 K in 9 ps and then to 100 K, and relaxed it. r²SCAN in our DFT code at 500 eV (PAW, Γ point, dipole correction) then relaxed it for up to 12 steps, towards 0.12 eV/Å. Atoms tagged 0 stayed where the potentials put them, and those tagged 2 moved as one body. The undoped stacks' and crystalline oxides' values were calculated beforehand in our DFT code, with the same PAW files. A threshold shift is the vacuum step of a blank, which is the same stack with a layer of HfO₂, less this stack's. The learned potential is poor for open 4f shells, so it melted Y in place of Sm, and only the DFT relaxation tells the two apart. There Sm is trivalent, with its 4f electrons held in the core, so their levels are left out of the gap. The blank's layer has as many cations as this one. What HSE06 adds to the blank is taken from a blank with eight. No cell was tested for whether bonds still join the silica to the hafnia.", "check_against_measurements": "At this dose the method failed its check. With La, Al and Y, mean shifts from the blank were 0.37 V off, where predicting no shift gives 0.29, though the three came out in the measured order. From the stack with no layer, which wasn't the check's zero, they were 0.20 V off. The measured values were interpolated or scaled from other doses, and the other elements and quantities are unchecked at this one. No measured shift was compared for Sm.", "limits": "There is no silicon channel, gate metal or fixed charge, and the layer was put at the interface by hand. The potentials have no explicit long-range electrostatics. PET-MAD's energies favour large dipoles more than r²SCAN's do, so it probably exaggerates differences between layers. The slab's free faces can set its gap. The melt's height is fixed by an assumed volume for each oxide, which the added thickness mostly repeats.", "note": "This is one small glass. Its step scatters from glass to glass by 0.6 to 1.2 V, depending on the layer, so only the mean of many is a prediction. A state's shares are as our DFT code divides it among the atoms, and another division would give other shares.", "caution": "Some of these results are doubtful; see the notes after them.", "zero_of_the_shifts": "The blank only adds HfO₂ to HfO₂, which should shift nothing, yet its vacuum step lies 0.41 ± 0.05 V from that of the stack with no layer, for an unknown cause. So the zero of these shifts is unsure by about that much, and those from the blank were mostly more negative than the measured ones.", "threshold_shift_of_all_cells_V": {"mean": -0.687, "standard_error": 0.083, "cells": 125, "mean_from_the_stack_with_no_layer": -0.275}, "r2SCAN": {"vacuum_step_hafnia_less_silica_eV": -1.134, "slab_gap_eV": 3.942, "highest_filled_state_shares": {"O": 0.96, "Si": 0.0, "Hf": 0.03, "Sm": 0.01}, "lowest_empty_state_shares": {"O": 0.5, "Si": 0.02, "Hf": 0.31, "Sm": 0.17}, "threshold_shift_V": -0.842, "largest_force_left_eV_per_angstrom": 0.429, "dopants": {"Sm": {"effective_coordination_number": 5.28, "oxygen_bond_angstrom": 2.326, "share_of_its_oxygens_on_Si": 0.3, "share_of_its_oxygens_on_Hf": 0.57}}, "Si_O_Si_bridges": 44, "oxygens_on_one_Si": 8, "O_O_bonds": 0}, "structure_from_the_learned_potentials": {"cell_angstrom": [10.5, 10.5, 31.0], "elements": "O O Si O Si O O O O O Si Si O O O O O O O Si O O Si O O O O O Si O O O O Si O Si O Si O O Si O O O Si O O O Si O Si Si Si Si Si O O O O O O O O O Si Si Si Si O Si O Si Hf O O O Hf Hf O O O O O O Hf Hf O O O O O O O O O O O O O O O Hf Hf O O Hf Hf O O Hf Hf O O O Hf O O Hf Hf Hf O Hf O O O O O Hf O O Hf Hf O Hf O O O O Hf Hf O O Hf Hf Sm O O Sm Sm Sm Sm O O O O Sm O Sm O O O O O O Sm O Sm Sm Sm O O O O Sm", "tags": "000100110111100000111011001101010000010101100100101111111100111110000000112212212121222121111221222222112111122221221122112121122211211112121112111111111111111111111111111111", "positions_angstrom": [[3.497, 2.172, 6.36], [4.709, 10.22, 8.687], [0.591, 2.062, 8.722], [7.392, 2.55, 9.434], [2.102, 1.363, 6.37], [1.678, 7.81, 5.263], [0.78, 2.302, 10.279], [4.028, 1.253, 19.174], [9.574, 1.588, 8.379], [8.624, 0.663, 10.727], [6.038, 3.398, 9.256], [7.074, 7.723, 11.107], [5.46, 3.864, 10.682], [1.025, 2.388, 5.705], [9.637, 4.157, 6.453], [4.038, 8.484, 5.915], [7.383, 0.137, 8.33], [5.687, 0.768, 6.52], [1.85, 7.73, 13.537], [5.127, 5.297, 11.385], [0.005, 5.958, 10.322], [10.448, 8.305, 8.996], [5.186, 9.79, 10.222], [6.209, 6.394, 10.841], [1.365, 6.654, 7.643], [8.922, 6.267, 8.074], [8.546, 7.467, 10.571], [2.178, 7.67, 9.953], [2.509, 8.99, 6.021], [6.614, 9.022, 10.251], [2.26, 10.498, 5.495], [4.259, 8.581, 10.753], [4.19, 7.248, 8.291], [8.236, 1.189, 9.198], [9.948, 6.637, 5.728], [6.011, 10.142, 7.662], [7.526, 5.428, 6.034], [3.746, 7.307, 9.875], [5.747, 3.474, 6.435], [6.031, 10.21, 13.77], [4.978, 2.168, 6.975], [6.931, 8.009, 12.722], [1.371, 4.062, 12.445], [4.911, 2.234, 8.618], [9.001, 5.64, 6.582], [4.437, 8.1, 13.947], [5.216, 6.1, 6.395], [1.629, 1.094, 7.919], [0.897, 2.656, 11.831], [0.963, 3.523, 8.082], [2.868, 8.632, 14.398], [9.596, 6.932, 9.429], [5.787, 0.958, 12.772], [2.917, 1.334, 13.573], [6.016, 8.614, 13.949], [5.008, 5.156, 12.941], [2.803, 8.637, 16.009], [1.956, 1.491, 12.266], [6.573, 4.87, 8.488], [2.074, 9.091, 7.573], [4.492, 1.748, 13.359], [5.331, 0.516, 11.269], [9.774, 2.501, 12.342], [3.762, 5.905, 10.682], [8.813, 1.111, 12.29], [6.244, 4.941, 6.881], [4.938, 7.596, 6.923], [1.471, 7.997, 8.568], [6.199, 8.6, 7.195], [1.042, 6.544, 6.044], [1.518, 5.007, 5.76], [0.704, 3.779, 6.48], [9.726, 8.421, 21.665], [3.885, 2.662, 21.616], [6.35, 6.472, 23.922], [9.85, 3.949, 23.732], [5.824, 3.04, 21.802], [8.1, 5.356, 24.214], [8.095, 9.236, 25.668], [6.441, 1.317, 21.047], [6.35, 3.947, 23.73], [7.836, 5.109, 22.09], [2.849, 6.471, 23.924], [1.093, 4.974, 22.091], [4.599, 5.357, 24.214], [1.098, 0.109, 24.2], [8.102, 6.797, 25.734], [3.078, 6.497, 20.558], [9.848, 1.228, 23.914], [6.006, 3.764, 20.015], [8.489, 10.366, 21.93], [2.573, 4.081, 19.533], [1.357, 1.624, 19.755], [4.597, 9.236, 25.672], [4.599, 6.796, 25.737], [9.339, 2.65, 21.379], [6.346, 9.2, 23.719], [4.597, 3.983, 25.683], [9.849, 6.474, 23.912], [4.597, 1.541, 25.729], [9.85, 9.202, 23.717], [6.35, 7.946, 25.305], [5.947, 4.595, 18.212], [4.861, 5.134, 22.088], [2.849, 9.197, 23.718], [9.715, 4.608, 21.412], [10.027, 0.998, 20.77], [2.741, 9.472, 20.019], [2.144, 2.219, 14.669], [1.098, 5.357, 24.213], [9.85, 7.944, 25.299], [1.1, 3.983, 25.685], [1.098, 1.54, 25.731], [6.578, 6.348, 19.321], [2.849, 7.946, 25.305], [2.848, 1.223, 23.913], [7.663, 7.953, 21.737], [2.99, 8.222, 21.548], [9.849, 2.69, 25.312], [6.349, 2.689, 25.311], [5.111, 7.957, 21.554], [8.804, 9.874, 18.05], [8.098, 3.982, 25.687], [8.998, 1.242, 18.888], [2.847, 3.947, 23.729], [7.146, 5.146, 14.992], [4.434, 10.393, 22.055], [4.597, 0.107, 24.198], [1.094, 6.795, 25.734], [6.348, 1.224, 23.916], [6.421, 9.682, 21.514], [2.947, 0.877, 20.948], [8.098, 1.54, 25.733], [2.92, 4.667, 21.343], [1.13, 0.392, 21.993], [7.249, 3.256, 17.628], [9.793, 4.475, 19.425], [1.098, 9.235, 25.671], [2.597, 2.408, 18.209], [8.099, 0.11, 24.199], [1.11, 8.005, 22.043], [6.547, 9.522, 19.549], [6.416, 6.448, 21.303], [2.849, 2.689, 25.308], [6.215, 8.138, 17.815], [8.343, 7.853, 17.565], [7.048, 10.363, 17.274], [8.593, 6.692, 15.436], [1.215, 4.209, 15.08], [6.298, 1.352, 18.835], [4.941, 5.907, 14.956], [7.264, 1.756, 12.762], [1.358, 3.779, 17.213], [9.806, 2.66, 15.412], [9.904, 5.453, 13.894], [0.919, 6.184, 12.201], [9.486, 5.352, 16.775], [1.794, 9.333, 17.876], [1.318, 7.185, 18.09], [1.837, 0.927, 17.062], [9.437, 0.196, 13.423], [9.662, 6.626, 20.809], [6.566, 7.94, 15.308], [5.032, 6.253, 17.221], [2.774, 5.591, 17.773], [2.896, 5.428, 15.511], [8.472, 3.742, 14.078], [0.412, 0.737, 15.223], [9.493, 3.279, 17.698], [4.303, 3.628, 17.643], [9.922, 9.336, 19.788], [10.257, 9.789, 16.73], [2.718, 10.258, 13.987], [9.856, 6.551, 18.664]]}, "structure_after_r2SCAN": {"cell_angstrom": [10.5, 10.5, 31.0], "elements": "O O Si O Si O O O O O Si Si O O O O O O O Si O O Si O O O O O Si O O O O Si O Si O Si O O Si O O O Si O O O Si O Si Si Si Si Si O O O O O O O O O Si Si Si Si O Si O Si Hf O O O Hf Hf O O O O O O Hf Hf O O O O O O O O O O O O O O O Hf Hf O O Hf Hf O O Hf Hf O O O Hf O O Hf Hf Hf O Hf O O O O O Hf O O Hf Hf O Hf O O O O Hf Hf O O Hf Hf Sm O O Sm Sm Sm Sm O O O O Sm O Sm O O O O O O Sm O Sm Sm Sm O O O O Sm", "tags": "000100110111100000111011001101010000010101100100101111111100111110000000112212212121222121111221222222112111122221221122112121122211211112121112111111111111111111111111111111", "positions_angstrom": [[3.497, 2.172, 6.36], [4.709, 10.22, 8.687], [0.591, 2.062, 8.722], [7.396, 2.55, 9.426], [2.102, 1.363, 6.37], [1.678, 7.81, 5.263], [0.828, 2.227, 10.268], [4.229, 0.62, 18.739], [9.574, 1.588, 8.379], [8.634, 0.616, 10.673], [6.04, 3.387, 9.242], [7.16, 7.644, 11.056], [5.432, 3.831, 10.648], [1.025, 2.388, 5.705], [9.637, 4.157, 6.453], [4.038, 8.484, 5.915], [7.383, 0.137, 8.33], [5.687, 0.768, 6.52], [1.829, 7.732, 13.473], [5.196, 5.258, 11.38], [0.068, 5.83, 10.124], [10.448, 8.305, 8.996], [5.233, 9.747, 10.197], [6.288, 6.325, 10.803], [1.365, 6.654, 7.643], [8.922, 6.267, 8.074], [8.652, 7.396, 10.592], [2.18, 7.631, 9.942], [2.509, 8.99, 6.021], [6.64, 8.925, 10.211], [2.26, 10.498, 5.495], [4.26, 8.585, 10.718], [4.19, 7.248, 8.291], [8.236, 1.189, 9.198], [9.948, 6.637, 5.728], [6.011, 10.142, 7.662], [7.526, 5.428, 6.034], [3.75, 7.289, 9.882], [5.747, 3.474, 6.435], [6.102, 10.082, 13.69], [4.978, 2.168, 6.975], [7.084, 7.892, 12.681], [1.414, 3.944, 12.383], [4.911, 2.234, 8.618], [9.001, 5.64, 6.582], [4.474, 8.018, 13.501], [5.216, 6.1, 6.395], [1.629, 1.094, 7.919], [1.005, 2.496, 11.824], [0.963, 3.523, 8.082], [3.022, 8.523, 14.192], [9.642, 6.898, 9.39], [5.918, 0.868, 12.732], [3.098, 1.255, 13.507], [6.019, 8.488, 13.772], [5.19, 5.051, 12.935], [3.223, 8.261, 15.769], [2.189, 1.405, 12.16], [6.573, 4.87, 8.488], [2.074, 9.091, 7.573], [4.668, 1.686, 13.356], [5.445, 0.472, 11.226], [9.98, 2.182, 12.436], [3.822, 5.919, 10.737], [8.898, 0.936, 12.247], [6.244, 4.941, 6.881], [4.938, 7.596, 6.923], [1.471, 7.997, 8.568], [6.199, 8.6, 7.195], [1.042, 6.544, 6.044], [1.518, 5.007, 5.76], [0.704, 3.779, 6.48], [10.044, 7.857, 21.248], [4.345, 2.094, 21.203], [6.695, 5.876, 23.477], [10.195, 3.353, 23.287], [6.303, 2.572, 21.283], [8.444, 4.761, 23.769], [8.44, 8.64, 25.223], [6.742, 0.795, 20.602], [6.695, 3.352, 23.285], [8.125, 4.452, 21.612], [3.194, 5.875, 23.478], [1.452, 4.387, 21.68], [4.944, 4.762, 23.769], [1.443, -0.487, 23.755], [8.448, 6.201, 25.289], [3.332, 5.858, 20.174], [10.194, 0.632, 23.469], [6.442, 3.279, 19.443], [8.791, 9.816, 21.55], [2.91, 3.301, 19.271], [1.569, 0.884, 19.226], [4.942, 8.641, 25.227], [4.944, 6.2, 25.292], [9.713, 2.117, 20.867], [6.691, 8.604, 23.273], [4.942, 3.387, 25.238], [10.194, 5.878, 23.467], [4.942, 0.945, 25.284], [10.194, 8.607, 23.271], [6.695, 7.35, 24.86], [6.213, 4.192, 17.566], [5.237, 4.602, 21.623], [3.194, 8.602, 23.273], [10.083, 4.069, 21.009], [10.339, 0.393, 20.392], [3.08, 8.879, 19.692], [2.28, 2.094, 14.569], [1.443, 4.761, 23.768], [10.194, 7.349, 24.854], [1.445, 3.387, 25.24], [1.444, 0.944, 25.286], [7.053, 5.806, 18.802], [3.194, 7.35, 24.86], [3.193, 0.628, 23.468], [7.979, 7.387, 21.327], [3.321, 7.618, 21.176], [10.194, 2.094, 24.867], [6.694, 2.094, 24.865], [5.47, 7.406, 20.859], [8.826, 9.403, 17.714], [8.443, 3.387, 25.241], [9.107, 0.677, 18.644], [3.192, 3.351, 23.284], [6.831, 4.976, 15.511], [4.76, 9.802, 21.608], [4.942, -0.488, 23.753], [1.439, 6.2, 25.289], [6.694, 0.628, 23.471], [6.76, 9.158, 21.082], [3.292, 0.335, 20.529], [8.444, 0.945, 25.288], [3.3, 4.005, 21.014], [1.477, -0.158, 21.581], [7.564, 2.758, 16.925], [10.211, 4.027, 19.04], [1.442, 8.64, 25.226], [2.908, 1.864, 17.685], [8.444, -0.485, 23.754], [1.435, 7.424, 21.599], [7.105, 9.022, 19.144], [6.795, 5.884, 20.788], [3.194, 2.094, 24.863], [6.165, 7.737, 17.56], [8.376, 7.472, 17.077], [7.172, 9.99, 16.82], [8.479, 6.524, 15.018], [1.025, 4.0, 14.892], [6.44, 1.036, 18.315], [4.653, 5.923, 14.907], [7.397, 1.621, 12.794], [1.542, 3.245, 17.025], [9.973, 2.126, 15.313], [9.67, 5.278, 13.584], [0.757, 6.09, 12.148], [9.555, 4.821, 16.214], [1.844, 8.958, 17.692], [1.3, 6.776, 17.783], [2.108, 0.428, 16.605], [9.4, -0.213, 13.197], [9.927, 6.062, 20.463], [6.389, 7.742, 15.148], [4.903, 5.806, 17.242], [2.749, 5.144, 17.777], [2.725, 5.188, 15.433], [8.195, 3.307, 14.74], [0.549, 0.26, 14.798], [9.865, 2.51, 17.57], [4.706, 2.926, 17.161], [10.183, 8.798, 19.389], [10.334, 9.42, 16.426], [2.9, 10.151, 13.864], [9.785, 6.07, 18.238]]}, "notes_on_the_results": {"known_limit": "Where our DFT code holds a lanthanide's 4f shell in the core, it uses pslibrary's PAW files with an added f projector. That projector was set by agreement with VASP, so a repeat in VASP isn't wholly independent. "}, "run_times": ["melt and quench of 2 cells with the learned potential PET-MAD, 64 runs (174 atoms): 2,109 to 6,602 s each on 4 vCPUs (AMD EPYC, Intel Xeon).", "r²SCAN relaxation in our DFT code, 126 runs (174 atoms): 210 to 1,578 s each on 16 vCPUs (AMD EPYC, Intel Xeon).", "HSE06 single point in our DFT code, 4 runs (174 atoms): 785 to 1,140 s each on 16 vCPUs (AMD EPYC, Intel Xeon)."]}